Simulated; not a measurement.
{"formula": "Cs3Ac3ThSe8", "space_group": "R-3m", "property": "phonon spectrum", "method": {"name": "harmonic phonons by finite displacements in r²SCAN+rVV10", "program": "The DFT code for the forces and phonopy 4.13 for the interpolation, with our own scripts for the force constants and sums", "known_error": "In our tests of r²SCAN on insulators without moments, the highest optical frequency at Γ, without any longitudinal shift, was typically 1.3% from the measured one (91 crystals) and the entropy at 298 K 1.2% (62), with nine in ten within about 6 and 4%, but one soft polar mode was 30% too low."}, "notes": ["The force constants are from frozen waves at 4 distinct wavevectors, on a superlattice that is at least 18 Å across.", "The LO–TO splitting is from Born charges and ε∞ found by perturbation theory with r²SCAN.", "The optical frequencies at Γ are without the shift of the longitudinal modes.", "The sums over the modes are given whether or not the crystal survives to each temperature, and leave out anharmonicity and thermal expansion.", "An instability between the calculated wavevectors could be missed, as could a weak one to a uniform strain.", "The Debye temperature is that of a Debye spectrum with the same mean frequency, and can lie far from the usual one, which rests on the sound waves.", "The dispersion's lines are in the reciprocal axes of the conventional cell, and run from Γ up to the wave that doubles the primitive cell. A point with * is interpolated, which is least sure for the lowest branches, and can make a real mode imaginary. At ζ = 0 the longitudinal modes have their shift for that direction.", "Wavevectors q are in the reciprocal axes of the conventional cell.", "The vibrations are calculated without spin–orbit coupling, which can shift them with such heavy atoms.", "The remaining notes are on the crystal's structure and ground state.", "The gap in r²SCAN+rVV10 is typically 20 to 30% too narrow, by our tests."], "structure": {"cell": {"a": 9.047, "c": 25.312}, "sites": [["Cs", "9d", 0.5, 0, 0.5], ["Ac", "9e", 0.5, 0, 0], ["Th", "3a", 0, 0, 0], ["Se", "6c", 0, 0, 0.2673], ["Se", "18h", 0.1574, 0.8426, 0.063]], "relaxed_in": "r²SCAN+rVV10", "starting_structure": "a calculated one from the Alexandria database"}, "values": {"has_imaginary_modes": false, "highest_frequency_cm-1": 186, "optical_frequencies_at_gamma_cm-1": [34, 35, 35, 42, 48, 48, 56, 56, 60, 60, 61, 65, 65, 67, 81, 97, 99, 99, 115, 117, 117, 117, 117, 119, 120, 120, 120, 120, 123, 127, 127, 128, 128, 128, 145, 145, 150, 150, 154, 154, 158, 167], "highest_longitudinal_frequency_at_gamma_cm-1": 186, "frequencies_at_zone_boundary_cm-1": {"q = (0, 1/2, 1)": [20, 29, 31, 35, 41, 48, 49, 49, 52, 57, 57, 57, 63, 65, 65, 74, 76, 78, 85, 91, 92, 114, 117, 117, 118, 119, 120, 121, 121, 123, 124, 124, 129, 134, 135, 135, 138, 139, 141, 144, 154, 156, 159, 171, 173], "q = (0, 0, 3/2)": [23, 23, 36, 42, 43, 43, 49, 49, 52, 52, 55, 58, 58, 60, 62, 67, 67, 77, 92, 96, 96, 115, 117, 117, 117, 117, 118, 120, 120, 120, 120, 123, 128, 128, 128, 128, 129, 149, 149, 149, 150, 155, 155, 167, 178], "q = (1/2, 0, 1/2)": [33, 36, 38, 40, 41, 42, 44, 50, 50, 55, 55, 64, 64, 66, 68, 73, 73, 74, 77, 90, 93, 115, 117, 117, 118, 119, 120, 120, 121, 123, 123, 124, 127, 134, 135, 137, 138, 140, 141, 144, 148, 156, 161, 175, 180]}, "dispersion_cm-1": {"(ζ, 0, 0)": {"ζ = 0": [0, 0, 0, 34, 35, 35, 42, 48, 48, 56, 56, 60, 60, 61, 65, 65, 67, 81, 97, 99, 100, 115, 117, 117, 117, 119, 120, 120, 120, 120, 123, 127, 127, 128, 128, 128, 145, 145, 150, 150, 151, 154, 158, 167, 186], "ζ = 3/4*": [27, 30, 35, 39, 41, 44, 46, 47, 52, 52, 53, 57, 62, 65, 67, 68, 69, 76, 89, 94, 96, 115, 116, 117, 117, 119, 119, 121, 121, 121, 126, 126, 127, 129, 131, 132, 136, 142, 144, 144, 154, 156, 161, 171, 174], "ζ = 3/2": [20, 29, 31, 35, 41, 48, 49, 49, 52, 57, 57, 57, 63, 65, 65, 74, 76, 78, 85, 91, 92, 114, 117, 117, 118, 119, 120, 121, 121, 123, 124, 124, 129, 134, 135, 135, 138, 139, 141, 144, 154, 156, 159, 171, 173]}, "(ζ, ζ, 0)": {"ζ = 0": [0, 0, 0, 34, 35, 35, 42, 48, 48, 56, 56, 60, 60, 61, 65, 65, 67, 81, 97, 99, 100, 115, 117, 117, 117, 119, 120, 120, 120, 120, 123, 127, 127, 128, 128, 128, 145, 145, 150, 150, 151, 154, 158, 167, 186], "ζ = 1/3*": [27, 31, 34, 41, 43, 47, 48, 52, 54, 55, 57, 58, 61, 64, 65, 71, 75, 80, 84, 89, 90, 116, 117, 117, 118, 119, 120, 120, 121, 122, 124, 124, 129, 135, 135, 137, 138, 141, 142, 143, 151, 151, 169, 171, 173], "ζ = 1/2": [20, 29, 31, 35, 41, 48, 49, 49, 52, 57, 57, 57, 63, 65, 65, 74, 76, 78, 85, 91, 92, 114, 117, 117, 118, 119, 120, 121, 121, 123, 124, 124, 129, 134, 135, 135, 138, 139, 141, 144, 154, 156, 159, 171, 173]}, "(0, 0, ζ)": {"ζ = 0": [0, 0, 0, 34, 35, 35, 42, 48, 48, 56, 56, 60, 60, 61, 65, 65, 67, 89, 99, 99, 100, 115, 117, 117, 117, 117, 119, 120, 120, 120, 120, 123, 127, 127, 128, 128, 129, 145, 147, 150, 150, 154, 154, 167, 179], "ζ = 3/4*": [15, 15, 27, 35, 40, 40, 47, 47, 48, 56, 56, 59, 59, 60, 66, 66, 66, 85, 96, 98, 98, 115, 117, 117, 117, 117, 119, 120, 120, 120, 120, 123, 127, 127, 128, 128, 129, 148, 148, 149, 149, 154, 154, 167, 179], "ζ = 3/2": [23, 23, 36, 42, 43, 43, 49, 49, 52, 52, 55, 58, 58, 60, 62, 67, 67, 77, 92, 96, 96, 115, 117, 117, 117, 117, 118, 120, 120, 120, 120, 123, 128, 128, 128, 128, 129, 149, 149, 149, 150, 155, 155, 167, 178]}}, "density_of_states": {"bin_width_cm-1": 10, "percent_of_modes": [0, 1, 3, 6, 8, 10, 9, 4, 3, 4, 0, 13, 15, 8, 6, 4, 3, 3, 0]}, "mean_frequency_cm-1": 99, "mean_frequency_by_element_cm-1": {"Cs": 56, "Ac": 83, "Th": 98, "Se": 121}, "debye_temperature_of_the_mean_frequency_K": 189, "widest_gap_cm-1": 14, "branch_groups": [{"branches": 21, "range_cm-1": [0, 100], "kinetic_energy_percent": {"Cs": 42, "Ac": 30, "Se": 20}}, {"branches": 24, "range_cm-1": [114, 186], "kinetic_energy_percent": {"Se": 82, "Ac": 12}}], "zero_point_energy_meV_per_atom": 18.3, "vibrational_free_energy_meV_per_atom": {"50 K": 17, "100 K": 8, "200 K": -23, "298 K": -66, "600 K": -242, "1000 K": -536}, "vibrational_entropy_J_per_K_mol_atoms": {"50 K": 9.3, "100 K": 21.5, "200 K": 37.1, "298 K": 46.7, "600 K": 64.0, "1000 K": 76.7}, "isochoric_heat_capacity_J_per_K_mol_atoms": {"50 K": 13.6, "100 K": 20.8, "200 K": 23.8, "298 K": 24.4, "600 K": 24.8, "1000 K": 24.9}, "isochoric_specific_heat_at_298_K_J_per_g_K": 0.188, "mean_on_site_force_constant_N_per_m": {"Cs": 27, "Ac": 114, "Th": 166, "Se": 73}, "rms_displacement_along_one_axis_at_298_K_Å": {"Cs": 0.156, "Ac": 0.107, "Th": 0.099, "Se": 0.114}, "rms_displacement_along_one_axis_at_0_K_Å": {"Cs": 0.05, "Ac": 0.035, "Th": 0.032, "Se": 0.046}, "rms_displacement_by_axis_at_298_K_Å": {"Cs": {"c": 0.125, "perpendicular to c": 0.17}, "Ac": {"c": 0.13, "perpendicular to c": 0.094}, "Th": {"c": 0.115, "perpendicular to c": 0.09}, "Se": {"c": 0.119, "perpendicular to c": 0.111}}}, "ground_state": {"method": "r²SCAN+rVV10", "program": "dft", "energy_above_hull_meV_per_atom": 33, "magnetic_order": "none"}, "notes_on_the_results": {"notes": ["The zone's boundary is listed only where a wave doubles the cell. The softest mode there has 38% of its kinetic energy on Ac, 38% on Cs and 24% on Se. Cs moves furthest."]}, "run_times": {"this_property": ["r²SCAN+rVV10 single point (15 atoms, 32 k-points): 6.9 min on 4 vCPUs (Intel Xeon).", "r²SCAN+rVV10 single point, 49 runs: from 2.4 min (15 atoms, 32 k-points) to 12 min (30 atoms, 16 k-points) on 16 vCPUs (Intel Xeon), summing to 4.8 h.", "r²SCAN DFPT permittivity and Born charges with their ground state (15 atoms, 3×3×3 k-mesh, 4×4×4 k-mesh for the field's response in a reduced basis): 7.5 min on 16 vCPUs (Intel Xeon).", "phonopy, phonon spectrum and thermal properties from given force constants (15 atoms): 6 s on 4 vCPUs (Intel Xeon).", "phonopy, phonon density of states from given force constants (15 atoms): 3 s on 4 vCPUs (Intel Xeon).", "phonopy, phonon dispersion from given force constants (15 atoms): 1 s on 4 vCPUs (Intel Xeon).", "Together these used 79 vCPU-hours."]}}